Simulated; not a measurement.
{"formula": "FeV3S6", "space_group": "P6_322", "property": "relaxed structure and formation energy", "method": {"name": "r²SCAN", "program": "dft", "known_error": "On magnetic metals in our tests, it missed measured formation enthalpies by 0.08 eV per atom and volumes by 2% on average. Its competing phases and elements may have used any of our builds. Put on one zero, their energies agreed within 0.13 meV per atom in nine of ten, but about one magnetic run in fifty ended in another state."}, "notes": ["A learned potential took the relaxation's first steps, and DFT finished it. No distortion of lower symmetry was looked for, except any that an order of spins or orbitals brings, so the crystal may be unstable against one.", "The hull is built from a list of measured and predicted phases of these elements, in the same method. Most of those were relaxed by a learned potential and then loosely by DFT, which in a few left the potential's cell as it was.", "In our tests the cohesive energies of 22 transition metals missed by 0.4 eV per atom on average, and a compound carries its elements' errors in proportion.", "The states at the Fermi level are averaged over about 0.1 eV.", "A label such as V1 counts that element's sites, in the structure's order.", "Through its 6 S, Fe shares faces with 2 V, and corners with 12 V. Through its 6 S, V1 shares edges with 6 V, and corners with 6 Fe. Through its 6 S, V2 shares a face with 1 Fe, edges with 6 V, and corners with 3 Fe.", "The formation energy is relative to ferromagnetic bcc Fe, bcc V and orthorhombic S₈.", "Without a U, r²SCAN can turn an insulating sulfide or selenide with moments into a metal, as r²SCAN did GaV₄S₈ in our tests, though most such metals had no gap in HSE06 either.", "r²SCAN can give a metal moments that are too large, or that the real one lacks, and can choose the wrong order."], "caution": "Some of these results are doubtful; see the notes after them.", "values": {"formation_energy_eV_per_atom": -1.009, "energy_above_hull_meV_per_atom": 59, "cohesive_energy_eV_per_atom": 4.65, "band_gap_eV": 0.0, "states_at_fermi_level_per_eV_per_atom": 0.41, "unenhanced_sommerfeld_coefficient_mJ_per_K2_per_mol_of_atoms": 0.98, "density_g_per_cm3": 4.1, "volume_Å3_per_atom": 16.23, "magnetic_order": "antiferromagnetic", "kind_of_order_is_decided_in_this_method": true, "net_moment_μB_per_formula_unit": 0.0, "dimensions_of_bonding": 3, "is_polar": false, "nearest_neighbours_Å": {"V–S": 2.35, "Fe–S": 2.41}, "neighbours": {"Fe": "6 S at 2.41 Å [FeS₆ octahedron, angles 83 to 97°]", "V1": "6 S at 2.37 Å and 6 V at 3.22 Å [VS₆ trigonal prism]", "V2": "6 S (3 at 2.35 and 3 at 2.38 Å), 1 Fe at 3.06 Å and 6 V at 3.22 Å [VS₆ trigonal prism]", "S": "3 V (1 at 2.35, 1 at 2.37 and 1 at 2.38 Å) and 1 Fe at 2.41 Å"}, "lowest_mixture_of_other_formulas": [{"formula": "V3S4", "space_group": "C2/m", "share_of_atoms": 0.7, "formation_energy_eV_per_atom": -1.304, "structure_is_from": "the Materials Project"}, {"formula": "FeS2", "space_group": "Pnnm", "share_of_atoms": 0.3, "formation_energy_eV_per_atom": -0.518, "structure_is_from": "the Materials Project"}], "energy_above_that_mixture_meV_per_atom": 59}, "structure": {"cell": {"a": 5.571, "c": 12.077}, "sites": [["Fe", "2c", "1/3", "2/3", 0.25], ["V", "2a", 0, 0, 0], ["V", "4f", "1/3", "2/3", 0.5033], ["S", "12i", 0.0023, 0.3352, 0.3789]], "relaxed_in": "r²SCAN", "before_relaxation": {"source": "a guess, made by putting other elements into another crystal's structure, and relaxing or resizing it with learned potentials", "space_group": "P6_322", "cell": {"a": 5.549, "c": 11.227}, "sites": [["Fe", "2c", "1/3", "2/3", 0.25], ["V", "2a", 0, 0, 0], ["V", "4f", "1/3", "2/3", 0.5028], ["S", "12i", 0.006, 0.3378, 0.3702]]}}, "notes_on_the_results": {"notes": ["Another structure of this formula, one from the Materials Project in space group R-3, lies 10 meV per atom below the crystal. That structure has a formation energy of −1.019 eV per atom and 17.2 Å³ per atom, and is listed with 10 atoms in its primitive cell. On its own mesh of k-points, that structure's gap is zero in r²SCAN (a full calculation may find another magnetic order, and a gap that differs by about 1 eV).", "The FeS₂ in the mixture lies 11 meV per atom below its usual form, which is in space group Pa-3 (COD 7700358).", "A non-collinear magnetic order, of which none was calculated, is likely to be lower.", "In its magnetic order, a distortion strains the crystal by up to 0.3% and shifts atoms by up to 0.03 Å, which is averaged out in the structure that is given. Before that averaging, Fe has 6 S (2 at 2.40, 2 at 2.42 and 2 at 2.43 Å)."]}, "run_times": {"relaxation_and_ground_state": ["The learned potential PET-OMat, first guess at the structure, which DFT may not use (20 atoms): 9 s on 4 vCPUs (AMD EPYC).", "r²SCAN single point, 2 runs (20 atoms): 19 s (196 k-points, light settings) and 28 s (50 k-points, spin-polarised) on 4 vCPUs (AMD EPYC).", "r²SCAN single point, 66 runs (spin-polarised): from 11 s (20 atoms, 196 k-points, light settings) to 1.8 min (40 atoms, 144 k-points) on 16 vCPUs (AMD EPYC), summing to 37 min.", "r²SCAN relaxation, 6 runs (spin-polarised): from 34 s (20 atoms, 196 k-points, 6 steps) to 2.0 min (40 atoms, 60 k-points, 6 steps) on 16 vCPUs (AMD EPYC), summing to 7.3 min.", "r²SCAN single point, 10 runs (20 atoms, spin-polarised): from 32 s to 3.8 min (both of those: 196 k-points, light settings) on 16 vCPUs (AMD EPYC), summing to 18 min.", "r²SCAN relaxation (20 atoms, 196 k-points, spin-polarised, 8 steps): 5.1 min on 16 vCPUs (AMD EPYC).", "r²SCAN single point with band energies (40 atoms, 144 k-points, bands at 87 k-points, spin-polarised): 2.6 min on 16 vCPUs (AMD EPYC).", "Together these used 19 vCPU-hours."]}}